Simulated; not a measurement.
{"material": "amorphous SiO₂/largely crystalline HfO₂ with an oxide layer of 75% Sn and 25% Ga", "family": "dipole layers between amorphous silica and largely crystalline hafnia", "design": {"dopant": "Sn", "codopant": "Ga", "share": 25}, "added_cations_1e14_per_cm2": {"Ga": 1.81, "Sn": 5.44}, "method": "Learned potentials made this structure. NEP89 quenched the two films, and PET-MAD relaxed them, and then, with every mass set to 25 u, melted the middle of the stack at 5000 K, held it at 3200 K for 4.5 ps, cooled it to 1400 K in 9 ps and then to 100 K, and relaxed it. r²SCAN at 500 eV (PAW, Γ point, dipole correction) then relaxed it for up to 12 steps, towards 0.12 eV/Å. Atoms tagged 0 stayed where the potentials put them, and those tagged 2 moved as one body. The undoped stacks' and crystalline oxides' values were calculated beforehand in the DFT code, with the same PAW files. A threshold shift is the vacuum step of a blank, which is the same stack with a layer of HfO₂, less this stack's.", "check_against_measurements": "This method missed its check: for six elements, differences between mean shifts were 0.32 V off, where 0.25 was allowed and predicting no change gives 0.44. That supports a large change's direction, and not its size. The other quantities are unchecked. No measured shift was compared for Ga. No measured shift was compared for Sn.", "limits": "There is no silicon channel, gate metal or fixed charge, and the layer was put at the interface by hand. The potentials have no explicit long-range electrostatics. PET-MAD's energies favour large dipoles more than r²SCAN's do, so it probably exaggerates differences between layers. The slab's free faces can set its gap. The melt's height is fixed by an assumed volume for each oxide, which the added thickness mostly repeats.", "note": "This is one small glass. Its step scatters from glass to glass by 0.6 to 1.2 V, depending on the layer, so only the mean of many is a prediction. A state's shares are as the DFT code divides it among the atoms, and another division would give other shares.", "zero_of_the_shifts": "The blank only adds HfO₂ to HfO₂, which should shift nothing, yet its vacuum step lies 0.26 ± 0.05 V from that of the stack with no layer, for an unknown cause. So the zero of these shifts is unsure by about that much, and those from the blank were mostly more negative than the measured ones.", "threshold_shift_of_all_cells_V": {"mean": 0.114, "standard_error": 0.069, "cells": 120, "mean_from_the_stack_with_no_layer": 0.375}, "r2SCAN": {"vacuum_step_hafnia_less_silica_eV": -2.199, "slab_gap_eV": 3.378, "highest_filled_state_shares": {"Si": 0.02, "O": 0.96, "Hf": 0.0, "Sn": 0.01, "Ga": 0.01}, "lowest_empty_state_shares": {"Si": 0.02, "O": 0.57, "Hf": 0.11, "Sn": 0.28, "Ga": 0.03}, "threshold_shift_V": 0.594, "largest_force_left_eV_per_angstrom": 0.105, "dopants": {"Ga": {"effective_coordination_number": 4.37, "oxygen_bond_angstrom": 1.904, "share_of_its_oxygens_on_Si": 0.44, "share_of_its_oxygens_on_Hf": 0.56}, "Sn": {"effective_coordination_number": 4.82, "oxygen_bond_angstrom": 2.03, "share_of_its_oxygens_on_Si": 0.37, "share_of_its_oxygens_on_Hf": 0.67}}, "Si_O_Si_bridges": 40, "oxygens_on_one_Si": 17, "O_O_bonds": 0}, "structure_from_the_learned_potentials": {"cell_angstrom": [10.5, 10.5, 29.0], "elements": "Si Si O O Si O O Si O Si Si Si O O O O Si Si O O O O Si O O O O O Si O Si O O O O O Si O Si O Si O O O O O O O O O Si O Si Si Si Si O Si O O O O O Si Si O O O O O O Si O Hf O Hf O O O O O O O O O Hf O Hf Hf O O O O O O Hf Hf O Hf Hf O O O O O O Hf Hf O Hf Hf Hf O O Hf O Hf O O Hf O Hf O O Hf Hf O Hf O O O O O O Hf O O O O Hf O Hf O O O O O Sn Sn O Ga O Sn O O O Sn Sn O Sn O Ga O O O O O", "tags": "01100001000110100010110101011010010101101011100000010111000111101101010122212111112121121221121211112112222111212221222222221211222111221122111111111111111111111111111", "positions_angstrom": [[4.136, 7.156, 6.252], [6.915, 9.921, 13.333], [7.805, 3.351, 11.507], [8.192, 3.64, 8.57], [0.783, 10.255, 5.904], [3.46, 0.611, 8.936], [5.888, 6.121, 8.47], [6.137, 7.709, 11.431], [10.328, 5.417, 7.848], [1.398, 2.364, 6.397], [1.23, 7.497, 5.823], [8.96, 8.25, 17.14], [7.319, 8.476, 14.069], [1.045, 3.868, 5.973], [2.945, 2.653, 10.331], [9.166, 0.664, 8.769], [3.33, 0.616, 7.328], [4.938, 7.411, 8.867], [6.98, 0.841, 16.844], [4.761, 0.127, 6.789], [4.603, 3.745, 15.728], [5.874, 6.164, 15.313], [5.347, 4.935, 7.448], [3.972, 0.926, 15.834], [4.253, 4.158, 8.357], [0.577, 0.687, 15.784], [7.31, 9.97, 7.005], [1.22, 6.328, 9.786], [8.828, 6.981, 10.584], [4.71, 5.647, 6.132], [8.655, 3.787, 10.133], [0.608, 2.029, 7.778], [0.932, 1.259, 5.268], [1.028, 0.815, 10.029], [3.703, 7.352, 7.81], [5.321, 3.698, 10.702], [5.804, 9.42, 7.073], [2.353, 7.791, 11.56], [7.182, 7.182, 15.034], [8.168, 1.87, 6.623], [10.42, 1.605, 9.187], [9.794, 10.191, 6.5], [4.874, 2.181, 18.16], [3.54, 9.023, 13.499], [3.287, 5.28, 10.651], [0.265, 6.257, 5.379], [1.03, 7.616, 7.452], [5.348, 8.243, 6.005], [2.071, 10.156, 6.922], [5.714, 8.797, 8.576], [7.937, 3.423, 6.996], [9.977, 2.842, 10.15], [8.584, 0.428, 7.247], [2.618, 1.046, 10.235], [3.899, 3.942, 9.967], [2.057, 6.236, 11.151], [6.418, 3.913, 6.82], [10.377, 4.962, 6.286], [2.784, 7.264, 5.395], [4.819, 7.471, 10.486], [1.26, 5.426, 12.294], [8.872, 5.361, 10.395], [7.552, 7.673, 16.533], [0.256, 6.779, 8.617], [2.478, 9.231, 12.325], [7.4, 7.667, 10.432], [2.973, 2.084, 6.699], [9.582, 7.627, 9.295], [0.846, 8.879, 5.052], [9.448, 7.244, 12.056], [8.918, 4.305, 6.041], [4.51, 5.206, 15.038], [3.6, 0.32, 23.884], [10.22, 7.317, 22.42], [6.086, 2.068, 22.12], [8.905, 5.773, 19.613], [6.083, 5.567, 22.127], [4.439, 7.224, 20.385], [2.09, 2.363, 17.837], [9.927, 3.75, 20.138], [3.381, 6.15, 15.827], [1.693, 5.527, 18.379], [0.834, 9.066, 22.128], [8.578, 2.276, 15.21], [0.832, 5.568, 22.133], [9.129, 0.767, 16.442], [9.739, 2.063, 17.93], [2.307, 2.068, 23.512], [6.154, 0.528, 18.683], [8.848, 3.816, 23.889], [8.809, 2.073, 21.924], [9.181, 9.745, 17.913], [10.193, 0.319, 20.299], [3.562, 2.075, 21.928], [7.014, 3.706, 16.711], [10.219, 3.818, 22.417], [3.382, 2.129, 19.6], [9.316, 9.277, 15.616], [0.693, 3.752, 18.356], [8.918, 1.89, 19.836], [6.084, 9.067, 22.125], [1.026, 9.64, 12.987], [0.509, 4.554, 16.181], [3.56, 9.066, 21.931], [3.598, 3.817, 23.886], [8.806, 5.566, 21.932], [2.306, 5.566, 23.517], [3.769, 9.047, 19.719], [7.094, 5.252, 19.607], [9.129, 9.102, 19.886], [2.305, 9.066, 23.515], [8.86, 4.254, 15.878], [8.848, 0.32, 23.879], [8.847, 7.317, 23.89], [7.554, 9.066, 23.513], [8.402, 7.608, 18.702], [10.222, 0.318, 22.411], [6.407, 3.816, 23.938], [3.557, 5.566, 21.93], [7.556, 2.068, 23.509], [3.597, 7.316, 23.885], [4.972, 0.318, 22.414], [6.409, 0.319, 23.938], [1.157, 3.816, 23.944], [3.368, 5.559, 19.712], [7.554, 5.566, 23.515], [7.65, 0.058, 19.902], [1.382, 6.325, 16.496], [1.159, 0.318, 23.938], [1.157, 7.319, 23.948], [6.406, 7.318, 23.94], [4.719, 0.439, 20.276], [7.108, 2.403, 19.294], [2.679, 0.116, 18.834], [4.969, 3.817, 22.413], [8.808, 9.064, 21.93], [4.658, 3.874, 20.131], [8.406, 6.046, 14.792], [0.834, 2.069, 22.125], [4.969, 7.315, 22.414], [5.223, 8.614, 15.834], [5.828, 2.166, 15.592], [10.129, 7.35, 20.387], [4.759, 5.572, 18.143], [6.513, 3.094, 13.793], [6.133, 9.215, 12.066], [5.852, 0.304, 14.25], [2.27, 0.579, 16.885], [6.071, 3.974, 18.526], [9.312, 4.837, 17.883], [8.23, 2.428, 13.212], [4.318, 4.983, 13.464], [10.125, 5.872, 13.297], [6.384, 6.406, 12.411], [2.155, 3.711, 19.932], [2.262, 9.185, 16.046], [5.919, 4.457, 12.377], [4.668, 7.387, 17.174], [8.078, 0.53, 13.03], [0.652, 9.141, 14.827], [2.981, 0.012, 11.423], [4.31, 9.832, 14.881], [9.444, 4.026, 13.764], [3.039, 7.653, 18.336], [5.338, 9.117, 18.492], [10.393, 7.47, 17.107], [0.683, 7.054, 14.61]]}, "structure_after_r2SCAN": {"cell_angstrom": [10.5, 10.5, 29.0], "elements": "Si Si O O Si O O Si O Si Si Si O O O O Si Si O O O O Si O O O O O Si O Si O O O O O Si O Si O Si O O O O O O O O O Si O Si Si Si Si O Si O O O O O Si Si O O O O O O Si O Hf O Hf O O O O O O O O O Hf O Hf Hf O O O O O O Hf Hf O Hf Hf O O O O O O Hf Hf O Hf Hf Hf O O Hf O Hf O O Hf O Hf O O Hf Hf O Hf O O O O O O Hf O O O O Hf O Hf O O O O O Sn Sn O Ga O Sn O O O Sn Sn O Sn O Ga O O O O O", "tags": "01100001000110100010110101011010010101101011100000010111000111101101010122212111112121121221121211112112222111212221222222221211222111221122111111111111111111111111111", "positions_angstrom": [[4.136, 7.156, 6.252], [6.99, 9.912, 13.248], [7.826, 3.356, 11.474], [8.192, 3.64, 8.57], [0.783, 10.255, 5.904], [3.46, 0.611, 8.936], [5.888, 6.121, 8.47], [6.166, 7.687, 11.399], [10.328, 5.417, 7.848], [1.398, 2.364, 6.397], [1.23, 7.497, 5.823], [9.051, 8.236, 17.024], [7.412, 8.472, 13.982], [1.045, 3.868, 5.973], [2.937, 2.662, 10.33], [9.166, 0.664, 8.769], [3.33, 0.616, 7.328], [4.938, 7.411, 8.867], [7.088, 0.828, 16.724], [4.761, 0.127, 6.789], [4.683, 3.741, 15.666], [5.968, 6.139, 15.219], [5.347, 4.935, 7.448], [4.04, 0.907, 15.706], [4.253, 4.158, 8.357], [0.676, 0.654, 15.666], [7.31, 9.97, 7.005], [1.224, 6.288, 9.765], [8.847, 6.989, 10.564], [4.71, 5.647, 6.132], [8.691, 3.795, 10.108], [0.608, 2.029, 7.778], [0.932, 1.259, 5.268], [1.037, 0.803, 10.034], [3.703, 7.352, 7.81], [5.333, 3.652, 10.676], [5.804, 9.42, 7.073], [2.378, 7.8, 11.461], [7.264, 7.171, 14.93], [8.168, 1.87, 6.623], [10.43, 1.591, 9.183], [9.794, 10.191, 6.5], [4.989, 2.149, 18.009], [3.6, 8.955, 13.409], [3.334, 5.284, 10.625], [0.265, 6.257, 5.379], [1.03, 7.616, 7.452], [5.348, 8.243, 6.005], [2.071, 10.156, 6.922], [5.714, 8.797, 8.576], [7.937, 3.423, 6.996], [9.998, 2.838, 10.14], [8.584, 0.428, 7.247], [2.626, 1.057, 10.227], [3.91, 3.929, 9.955], [2.098, 6.233, 11.103], [6.418, 3.913, 6.82], [10.377, 4.962, 6.286], [2.784, 7.264, 5.395], [4.832, 7.46, 10.487], [1.328, 5.439, 12.274], [8.915, 5.365, 10.399], [7.636, 7.659, 16.433], [0.256, 6.779, 8.617], [2.536, 9.217, 12.246], [7.412, 7.643, 10.386], [2.973, 2.084, 6.699], [9.603, 7.648, 9.29], [0.846, 8.879, 5.052], [9.475, 7.273, 12.027], [8.918, 4.305, 6.041], [4.596, 5.187, 14.949], [3.706, 0.298, 23.746], [10.326, 7.295, 22.283], [6.192, 2.046, 21.983], [9.008, 5.754, 19.484], [6.19, 5.545, 21.99], [4.535, 7.205, 20.245], [2.198, 2.342, 17.708], [10.036, 3.728, 20.01], [3.477, 6.145, 15.726], [1.81, 5.499, 18.269], [0.94, 9.044, 21.991], [8.735, 2.26, 15.091], [0.938, 5.546, 21.996], [9.226, 0.75, 16.324], [9.847, 2.039, 17.805], [2.413, 2.046, 23.375], [6.277, 0.5, 18.563], [8.954, 3.794, 23.752], [8.915, 2.051, 21.787], [9.257, 9.733, 17.796], [10.316, 0.302, 20.162], [3.668, 2.053, 21.791], [7.124, 3.675, 16.589], [10.325, 3.796, 22.28], [3.487, 2.097, 19.455], [9.409, 9.25, 15.51], [0.804, 3.732, 18.232], [9.027, 1.869, 19.706], [6.19, 9.045, 21.988], [1.091, 9.632, 12.914], [0.61, 4.554, 16.081], [3.666, 9.044, 21.794], [3.704, 3.795, 23.749], [8.912, 5.544, 21.795], [2.412, 5.544, 23.38], [3.86, 9.027, 19.584], [7.204, 5.214, 19.486], [9.261, 9.084, 19.755], [2.412, 9.044, 23.378], [8.96, 4.237, 15.759], [8.954, 0.298, 23.742], [8.953, 7.295, 23.753], [7.661, 9.044, 23.376], [8.493, 7.592, 18.595], [10.329, 0.296, 22.274], [6.513, 3.794, 23.801], [3.663, 5.544, 21.793], [7.663, 2.046, 23.372], [3.703, 7.294, 23.748], [5.078, 0.296, 22.277], [6.515, 0.297, 23.801], [1.263, 3.794, 23.807], [3.48, 5.53, 19.585], [7.661, 5.544, 23.378], [7.769, 0.042, 19.779], [1.486, 6.329, 16.405], [1.266, 0.296, 23.801], [1.263, 7.297, 23.811], [6.513, 7.296, 23.804], [4.818, 0.415, 20.136], [7.209, 2.374, 19.179], [2.767, 0.092, 18.697], [5.075, 3.795, 22.276], [8.915, 9.042, 21.793], [4.765, 3.852, 19.982], [8.5, 6.048, 14.705], [0.941, 2.047, 21.988], [5.076, 7.293, 22.277], [5.305, 8.587, 15.712], [5.869, 2.135, 15.504], [10.259, 7.334, 20.253], [4.88, 5.562, 18.023], [6.586, 3.065, 13.747], [6.173, 9.2, 12.015], [5.923, 0.288, 14.162], [2.357, 0.57, 16.756], [6.186, 3.95, 18.391], [9.412, 4.819, 17.771], [8.303, 2.411, 13.143], [4.395, 4.939, 13.382], [10.179, 5.888, 13.222], [6.449, 6.38, 12.37], [2.267, 3.672, 19.811], [2.372, 9.173, 15.935], [6.002, 4.422, 12.31], [4.771, 7.368, 17.063], [8.148, 0.521, 12.94], [0.748, 9.118, 14.743], [3.034, 0.032, 11.406], [4.379, 9.8, 14.762], [9.501, 4.038, 13.657], [3.122, 7.65, 18.196], [5.435, 9.094, 18.366], [10.496, 7.474, 17.032], [0.76, 7.048, 14.54]]}, "run_times": ["melt and quench of 2 cells with the learned potential PET-MAD, 64 runs (167 atoms): 2,105 to 6,058 s each on 4 vCPUs (AMD EPYC, Intel Xeon).", "r²SCAN relaxation, 128 runs (167 atoms): 113 to 1,350 s each on 16 vCPUs (AMD EPYC, Intel Xeon).", "HSE06 single point, 4 runs (167 atoms): 551 to 1,048 s each on 16 vCPUs (Intel Xeon)."]}